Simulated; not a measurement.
{"property": "binding energies and charge levels of a defect pair", "host": "wurtzite AlN", "formula": "AlN", "space_group": "P6_3mc", "defect": "B on a site of Al next to Ge on a site of Al", "symbol": "B_Al–Ge_Al", "method": "The defects' values and the gaps are calculated by DFT, and not measured. The main ones are the hybrid HSE06's, with PBE0's and r²SCAN's beside them where those were obtained. The program is the DFT code, a plane-wave PAW code, at 420 eV, with one mean-value k-point in each supercell. In every functional the cell is held at r²SCAN's lattice, and the host's sites and the distances between them are r²SCAN's. At each charge r²SCAN relaxed many starts in the small cell (sites, bonds made or broken, spins and random moves), and the best of those in the main cell. HSE06 then relaxed the best few at the charges that might be stable, with further starts where a carrier might settle on one atom. PBE0, whose gap is wider, relaxed HSE06's lowest states again. Charged cells have Kumagai and Oba's correction (Phys. Rev. B 89, 195205), by our own code, with the static permittivity. Band edges are the perfect crystal's in the same functional, a hybrid's from a coarse mesh plus r²SCAN's change to a fine one, and they aren't shifted to the measured gap. As a check of the size, r²SCAN's lowest structures were relaxed again in the large cell. There is no spin–orbit coupling, dispersion term or vibrational energy. Each run's spin is collinear and fixed. Open shells with no net spin were tried only on dangling bonds in a covalent crystal, or where some moments had turned over by themselves. Holes on separate anions were mostly tried only with parallel spins, so their net spin is undecided.", "known_error": "Against 60 measured levels of pairs, most of them in Si and none a deep one in an oxide, this method's HSE06 missed by 0.09 eV on average and by at most 0.42, so close levels or spins may be in the wrong order, and 14 of the 60 came out metastable or at or beyond a band's edge. Against 18 measured binding energies HSE06 missed by 0.21 eV on average and by at most 0.74, nearly always binding too strongly. Other functionals' values weren't checked against measurements. Levels in wide-gap oxides and nitrides are probably less sure, since they move with the share of exact exchange. The large cell moved about 95% of r²SCAN's levels and bindings by 0.09 eV or less, though it tends to move a layered host's further. Searching 61 defects again, with three times the random moves, found a lower state in HSE06 for 5 of them, by 0.2 to 0.5 eV, and at 7 of 183 stable charges.", "definitions": "The two parts are nearest neighbours of their kinds of site, and an interstitial lies beside its partner or on an atom beside it. A binding energy is the separate parts' energy less the pair's, so it's positive where they attract. At a fixed charge the parts share it in the cheapest way that their counted states allow, which may leave a hole (h⁺) or an electron (e⁻) to the crystal. At a given Fermi level each has its own stable charge, and electrons come and go at that level. A neutral defect is the lowest of its neutral state and its charged ones with their carriers given to the crystal, at the band's edge or self-trapped. Each charge has the lowest sites, shape and spin that were found for it, so a level may join states on unlike sites. Levels are thermodynamic. Stable charges, structures and unlabelled values are HSE06's. A level at or just beyond an edge is of a localised state, and may lie inside the real gap, above all where HSE06's is too narrow. Another functional's values are for the same charges, from its own valence band, and may lie outside its own gap. They're left out where no such state was obtained in it, or its lowest isn't counted. A state isn't counted if a carrier has over 30% of its weight spread on the far half of the atoms, so shallow, hydrogen-like levels are missing, and such a donor or acceptor shows as charged across the gap. Nor is one in which the host breaks down at an extreme charge, by joining its anions with more holes than the parts bring or by further atoms leaving their sites, though most that have a milder charge's shape do count, as do most pairs with v_O at +2. Such states weren't searched in full. A state's energy is its cell's less the perfect cell's, with its electrons exchanged at the valence band's top and no reservoir for its atoms. Its nearest atoms are in Å from its middle. An atom's moment is the spin in its share of the cell, which can be a neighbour's dangling bond's. A small v is a vacancy.", "notes_with_values_in_HSE06_unless_they_name_another_method": [], "band_gap_eV": {"HSE06": 5.6, "PBE0": 6.32, "r2SCAN": 4.88}, "binding_energies": {"at_fixed_charge": [{"reaction": "B_Al(0) + Ge_Al(+1) → B_Al–Ge_Al(+1)", "binding_eV": {"HSE06": 0.08, "PBE0": 0.08, "r2SCAN": 0.09, "r2SCAN_in_the_large_cell": 0.09}}, {"reaction": "B_Al(0) + Ge_Al(-1) → B_Al–Ge_Al(-1)", "binding_eV": {"HSE06": 0.67, "PBE0": 0.67, "r2SCAN": 0.67, "r2SCAN_in_the_large_cell": 0.66}}], "by_fermi_level_in_HSE06": [{"fermi_level": "the valence band's top", "reaction": "B_Al(+1) + Ge_Al(+1) + e⁻ → B_Al–Ge_Al(+1)", "binding_eV": {"HSE06": -0.46}}, {"fermi_level": "mid-gap", "reaction": "B_Al(0) + Ge_Al(+1) → B_Al–Ge_Al(+1)", "binding_eV": {"HSE06": 0.08}}, {"fermi_level": "the conduction band's bottom", "reaction": "B_Al(0) + Ge_Al(-1) → B_Al–Ge_Al(-1)", "binding_eV": {"HSE06": 0.67}}], "between_neutral_defects_in_HSE06": {"binding_eV": {"HSE06": 0.43}, "with_their_carriers_in_the_crystal": []}, "further_apart_in_r2SCAN": {"charge": 1, "about": "Some pairings beyond nearest neighbours, on the nearest pair's kinds of site, each relaxed once at its spin, with no search. A negative energy means that it's bound more strongly.", "pairings": [{"sites_apart_Å": 4.37, "energy_above_the_nearest_pair_eV": {"r2SCAN": 0.06}}, {"sites_apart_Å": 4.37, "energy_above_the_nearest_pair_eV": {"r2SCAN": 0.07}}]}}, "stable_charges_in_HSE06": [1, -1], "charge_transition_levels": [{"transition": "(+1/-1)", "above_valence_band_eV": {"HSE06": 4.47, "PBE0": 4.85, "r2SCAN": 3.87, "r2SCAN_in_the_large_cell": 3.87}, "below_conduction_band_in_HSE06_eV": 1.13}], "levels_of_metastable_charges_between": [{"transition": "(+1/0)", "above_valence_band_eV": {"HSE06": 4.89, "r2SCAN": 4.23}, "below_conduction_band_in_HSE06_eV": 0.71}, {"transition": "(0/-1)", "above_valence_band_eV": {"HSE06": 4.06, "r2SCAN": 3.5}, "below_conduction_band_in_HSE06_eV": 1.54}], "parts_alone": {"B_Al": {"stable_charges_in_HSE06": [1, 0], "charge_transition_levels": [{"transition": "(+1/0)", "above_valence_band_eV": {"HSE06": 0.54, "PBE0": 0.92, "r2SCAN": 0.04, "r2SCAN_in_the_large_cell": 0.04}, "below_conduction_band_in_HSE06_eV": 5.06}]}, "Ge_Al": {"stable_charges_in_HSE06": [1, -1], "charge_transition_levels": [{"transition": "(+1/-1)", "above_valence_band_eV": {"HSE06": 4.77, "PBE0": 5.15, "r2SCAN": 4.16, "r2SCAN_in_the_large_cell": 4.16}, "below_conduction_band_in_HSE06_eV": 0.83}], "levels_of_metastable_charges_between": [{"transition": "(+1/0)", "above_valence_band_eV": {"HSE06": 5.24, "PBE0": 5.63, "r2SCAN": 4.56, "r2SCAN_in_the_large_cell": 4.56}, "below_conduction_band_in_HSE06_eV": 0.36}, {"transition": "(0/-1)", "above_valence_band_eV": {"HSE06": 4.3, "PBE0": 4.67, "r2SCAN": 3.76, "r2SCAN_in_the_large_cell": 3.75}, "below_conduction_band_in_HSE06_eV": 1.3}]}}, "states": [{"method": "HSE06", "charge": 3, "stable_for_fermi_levels_eV": null, "net_spin_μB": 0, "structure": "One Ge lies on a 4-fold site of Al, with 4 N at 1.85 to 1.91 Å. One B lies on a 4-fold site of Al, with 4 N at 1.49 to 1.78 Å. Those two atoms are 2.89 Å apart. Of the host's other atoms, these have drawn together: N–Al from 3.08 to 2.18 Å. Of the host's other atoms, these have drawn apart: N–Al from 1.90 to 3.49 Å.", "energy_eV": {"HSE06": -3372.399}, "of_which_Kumagai_Oba_correction_eV": 1.748}, {"method": "HSE06", "charge": 2, "stable_for_fermi_levels_eV": null, "net_spin_μB": 1, "structure": "One B lies 0.52 Å from a 4-fold site of Al, with 3 N at 1.52 to 1.53 Å. One Ge lies on a 4-fold site of Al, with 4 N at 1.85 to 1.87 Å. Those two atoms are 3.62 Å apart. Its largest moments, in μB, are 0.80 on N.", "energy_eV": {"HSE06": -3373.658}, "of_which_Kumagai_Oba_correction_eV": 0.818}, {"method": "HSE06", "charge": 1, "stable_for_fermi_levels_eV": [0.0, 4.47], "net_spin_μB": 0, "structure": "One B lies on a 4-fold site of Al, with 4 N at 1.63 to 1.76 Å. One Ge lies on a 4-fold site of Al, with 4 N at 1.85 to 1.90 Å. Those two atoms are 3.07 Å apart.", "energy_eV": {"HSE06": -3373.677}, "of_which_Kumagai_Oba_correction_eV": 0.213, "nearest_atoms": ["B 0.78 0.45 1.24", "Ge -0.78 -0.45 -1.24", "N 0.73 0.42 2.87", "N 0.74 2.00 0.68", "N 2.10 -0.36 0.68", "N -0.66 -0.38 0.66", "N 0.71 0.41 -1.91", "N -0.81 -2.22 -1.86", "N -2.33 0.41 -1.86"], "next_state_found": {"method": "HSE06", "higher_by_eV": {"HSE06": 0.03}, "net_spin_μB": 0, "structure": "One B lies on a 4-fold site of Al, with 4 N at 1.64 to 1.74 Å. One Ge lies on a 4-fold site of Al, with 4 N at 1.86 to 1.89 Å. Those two atoms are 3.02 Å apart."}}, {"method": "HSE06", "charge": 0, "stable_for_fermi_levels_eV": null, "net_spin_μB": 1, "structure": "One Ge lies on a 4-fold site of Al, with 4 N at 1.95 to 2.08 Å. One B lies on a 4-fold site of Al, with 4 N at 1.58 to 1.69 Å. Those two atoms are 3.14 Å apart. Its largest moments, in μB, are 0.29 on Ge, 0.22 on N and 0.18 on N.", "energy_eV": {"HSE06": -3368.786}, "of_which_Kumagai_Oba_correction_eV": 0}, {"method": "HSE06", "charge": -1, "stable_for_fermi_levels_eV": [4.47, 5.6], "net_spin_μB": 0, "structure": "One B lies 0.68 Å from a 4-fold site of Al, with 3 N at 1.38 to 1.57 Å. One Ge lies on a 4-fold site of Al, with 3 N at 1.98 to 2.04 Å. Those two atoms are 3.43 Å apart.", "energy_eV": {"HSE06": -3364.729}, "of_which_Kumagai_Oba_correction_eV": 0.194, "nearest_atoms": ["B -1.01 0.59 -1.25", "Ge 1.01 -0.59 1.25", "N -1.05 0.62 0.13", "N -0.53 1.93 -1.91", "N -1.92 -0.49 -1.91", "N 2.70 0.23 0.63", "N 1.17 -2.47 0.62", "N 1.22 -0.70 3.27", "Al -3.55 0.29 -1.25", "Al -2.02 2.94 -1.25"], "next_state_found": {"method": "HSE06", "higher_by_eV": {"HSE06": 0.15}, "net_spin_μB": 0, "structure": "One Ge lies on a 4-fold site of Al, with 3 N at 1.98 to 2.00 Å. One B lies on a 4-fold site of Al, with 4 N at 1.56 to 1.71 Å. Those two atoms are 3.06 Å apart. Of the host's other atoms, these have drawn together: N–Al from 3.08 to 2.01 Å."}}, {"method": "HSE06", "charge": -2, "stable_for_fermi_levels_eV": null, "net_spin_μB": 1, "structure": "One B lies 0.66 Å from a 4-fold site of Al, with 3 N at 1.38 to 1.57 Å. One Ge lies 0.36 Å from a 4-fold site of Al, with 4 N at 2.03 to 2.55 Å. Those two atoms are 3.39 Å apart. Its largest moments, in μB, are 0.35 on Ge and 0.13 on N.", "energy_eV": {"HSE06": -3358.769}, "of_which_Kumagai_Oba_correction_eV": 0.767}, {"method": "HSE06", "charge": -3, "stable_for_fermi_levels_eV": null, "net_spin_μB": 0, "structure": "One B lies 0.60 Å from a 4-fold site of Al, with 3 N at 1.39 to 1.58 Å. One Ge lies 0.40 Å from a 4-fold site of Al, with 3 N at 2.08 to 2.57 Å. Those two atoms are 3.79 Å apart. Of the host's other atoms, these have drawn together: N–Al from 3.08 to 1.97 Å.", "energy_eV": {"HSE06": -3353.128}, "of_which_Kumagai_Oba_correction_eV": 1.66}], "search": {"charges_tried": [-3, -2, -1, 0, 1, 2, 3], "r2SCAN_relaxations_in_the_small_cell": 354, "r2SCAN_relaxations_in_the_main_cell": 59, "HSE06_relaxations": 27}, "host_crystal": {"lattice": "relaxed in r²SCAN", "primitive_cell_Å": ["3.1066 0.0000 0.0000", "-1.5533 2.6904 0.0000", "0.0000 0.0000 4.9785"], "atoms_Å": ["Al 0.0000 1.7936 0.0010", "Al 1.5533 0.8968 2.4902", "N 0.0000 1.7936 1.9008", "N 1.5533 0.8968 4.3900"], "static_permittivity_in_r2SCAN_xx_yy_zz": [7.7, 7.7, 9.1], "supercells": {"small": {"atoms": 72, "nearest_image_Å": 9.6}, "main": {"atoms": 160, "nearest_image_Å": 12.4, "matrix": [[-4, 0, 0], [1, -2, 2], [2, 5, 0]], "k_point": [0.188, 0.145, 0.25]}, "large": {"atoms": 320, "nearest_image_Å": 15.9}}}, "run_times": ["search of many r²SCAN relaxations, four at a time, in the small cell, 10 runs (72 atoms): 451 to 855 s each on 16 vCPUs (AMD EPYC).", "r²SCAN relaxation, in the main cell, 63 runs: 26 to 187 s each on 8 vCPUs (AMD EPYC, Intel Xeon).", "HSE06 band edges, in the primitive cell (4 atoms): 8 s on 32 vCPUs (AMD EPYC).", "r²SCAN band edges, in the primitive cell, 2 runs (4 atoms): 6 to 10 s each on 32 vCPUs (AMD EPYC).", "HSE06 relaxation, in the main cell, 28 runs: 5 to 11 s each on one H100.", "r²SCAN relaxation, in the large cell: 29 s on 32 vCPUs (AMD EPYC).", "r²SCAN relaxation, in the large cell, 3 runs: 5 to 7 s each on one H100.", "PBE0 relaxation, in the main cell, 4 runs: 4 to 7 s each on one H100.", "PBE0 band edges, in the primitive cell (4 atoms): 9 s on 32 vCPUs (AMD EPYC)."]}